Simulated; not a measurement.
{"material": "ScSe on AlSb(001)", "family": "metallic compounds on III–V and II–VI semiconductors", "design": {"semiconductor": "AlSb", "face": "(001)", "contact": "ScSe"}, "name": "ScSe on AlSb(001)", "semiconductor": "AlSb", "semiconductor_face": "(001)", "contact": "ScSe", "contact_structure": "relaxed from COD 1537916", "contact_space_group": "Fm-3m", "spin": "none, so any magnetic order is left out", "terminating_element": null, "segregated_element": null, "method": "Periodic cells of alternating semiconductor and contact, each with two interfaces and its own orientation of the contact, which takes the strain. The learned potential PET-MAD chose each cell's endings and arrangement. Our DFT code then relaxed all but the semiconductor's middle in r²SCAN (PAW, 480 eV). A barrier joins r²SCAN's Fermi level to the bulk's HSE06 band edges through the electrostatic potential in that middle, with spin–orbit coupling in the valence edge. It and the interface energy are means of the cell's two interfaces. The interface energy is against the bulk semiconductor and the strained contact, whose strain energy is the learned potential's, at the chemical potentials given, which are in the middle of any range that is left free, and against the pure element for any added atoms. That with no reservoir has each cell at the potentials that favour it least, of those that the two crystals allow. A relaxation has settled once its forces are under 0.12 eV/Å and the next step promises under 0.03 eV, or once they are under 0.35 eV/Å and two steps have gained under 0.03 eV.", "check_against_measurements": {"summary": "This method failed its comparison with measurements on such contacts. Against 47 published barriers of cleanly laid contacts on III–V crystals, nearly all pure metals and two on an antimony-covered face, it was 0.30 eV off (root mean square), and 0.19 eV too low on average. The difference between two contacts on one crystal was 0.22 eV off, which is worse than the 0.17 eV of predicting none, though the difference between two semiconductors under one metal did beat that. These compounds, the ordered alloys and interface energies are unchecked. So these values are this method's, and aren't known to be a real contact's.", "properties": {}}, "notes": ["with one cell, the barrier is that of the arrangement found, and another search could give a different one", "every interface is clean and at 0 K; the search lets the outer 3 to 4 Å of each crystal mix, which for a reactive metal can take up most or all of the contact, as that may be only 11 Å thick", "the search is short and can miss the lowest arrangement, and the barriers have no image lowering or band bending", "the k-mesh is shifted to leave out the zone's centre, so states at a band's very edge aren't sampled; a negative barrier means that the Fermi level lies in the band, and its size is rough", "VASP supplied the band edges' small steps from the k-mesh to the true extrema, and the spin–orbit shift"], "caution": "Some of these results are doubtful; see the notes after them.", "electron_barrier_eV": 1.07, "hole_barrier_eV": 0.5, "hse06_band_gap_eV": 1.57, "interface_energy_J_per_m2": 0.16, "interface_energy_with_no_reservoir_J_per_m2": 0.84, "values_are": "means over the cells", "cells_without_a_result": 0, "barrier_standard_error_eV": 0.14, "barrier_standard_error_is": "from the 0.14 eV by which such a contact's cells usually scatter", "chemical_potentials_against_the_elements_eV": {"Al": -0.27, "Sb": -0.27, "Sc": -1.82, "Se": -1.82}, "cells": [{"contact_face": "(100)", "contact_strains_percent": [1.2, 1.2], "area_angstrom2": 76.4, "formula": "Al32Sb36Sc27Se30", "electron_barrier_eV": 1.07, "hole_barrier_eV": 0.5, "interface_energy_J_per_m2": 0.16, "rough_electron_barriers_at_the_semiconductors_upper_and_lower_faces_from_the_field_in_its_middle_eV": [0.97, 1.17], "k_mesh": [4, 4, 1], "largest_force_eV_per_angstrom": 0.095, "relaxation_settled": true, "thickest_mixed_layer_angstrom": 0.0, "contact_atoms": 57, "contact_atoms_over_3.6_angstrom_from_the_semiconductors": 46, "structure_from_the_learned_potential": {"lattice_angstrom": [[8.74, 0.0, 0.0], [0.0, 8.74, 0.0], [-1.305, 2.621, 44.328]], "species": ["Se", "Se", "Se", "Se", "Se", "Sc", "Sc", "Sc", "Sc", "Sc", "Se", "Se", "Se", "Se", "Se", "Sc", "Sc", "Sc", "Sb", "Sb", "Sb", "Sb", "Al", "Al", "Al", "Al", "Sb", "Sb", "Sb", "Sb", "Al", "Al", "Al", "Al", "Sb", "Sb", "Sb", "Sb", "Al", "Al", "Al", "Al", "Sb", "Sb", "Sb", "Sb", "Al", "Al", "Al", "Al", "Sb", "Sb", "Sb", "Sb", "Al", "Al", "Al", "Al", "Sb", "Sb", "Sb", "Sb", "Al", "Al", "Al", "Al", "Sb", "Sb", "Sb", "Sb", "Al", "Al", "Al", "Al", "Sb", "Sb", "Sb", "Sb", "Al", "Al", "Al", "Al", "Sb", "Sb", "Sb", "Sb", "Sc", "Sc", "Sc", "Se", "Se", "Sc", "Se", "Se", "Se", "Sc", "Sc", "Se", "Se", "Se", "Sc", "Se", "Sc", "Se", "Sc", "Sc", "Sc", "Sc", "Sc", "Sc", "Se", "Se", "Se", "Se", "Se", "Sc", "Sc", "Sc", "Sc", "Sc", "Se", "Se", "Se", "Se", "Se"], "cartesian_positions_angstrom": [[7.005, 3.496, -18.92], [1.731, 5.258, -18.897], [3.525, 1.757, -18.914], [5.21, 6.999, -18.906], [8.737, 8.748, -18.904], [6.148, 0.888, -18.87], [2.591, 7.868, -18.86], [4.371, 4.38, -18.78], [0.88, 2.631, -18.774], [7.858, 6.125, -18.769], [7.715, 6.242, -16.224], [1.024, 2.516, -16.229], [6.114, 0.759, -16.242], [2.625, 7.997, -16.234], [4.373, 4.375, -16.199], [3.583, 1.84, -16.08], [5.155, 6.916, -16.077], [0.001, 8.75, -15.693], [4.251, 1.459, -13.144], [4.489, 7.299, -13.14], [8.668, 1.427, -13.023], [0.07, 7.325, -13.02], [6.441, 1.976, -11.617], [2.298, 6.776, -11.615], [6.6, 6.796, -11.556], [2.139, 1.956, -11.558], [6.554, 4.374, -10.297], [2.19, 4.377, -10.297], [6.525, 0.034, -9.796], [2.216, 8.719, -9.795], [8.741, 4.374, -8.67], [4.371, 4.372, -8.671], [8.739, 8.743, -8.36], [4.369, 8.741, -8.296], [4.371, 6.467, -6.945], [4.371, 2.276, -6.946], [-0.005, 6.483, -6.961], [0.007, 2.262, -6.961], [6.555, 2.185, -5.408], [6.555, 6.555, -5.408], [2.185, 2.185, -5.408], [2.185, 6.555, -5.408], [6.555, 4.37, -3.863], [6.555, 0.0, -3.863], [2.185, 4.37, -3.863], [2.185, 0.0, -3.863], [0.0, 0.0, -2.318], [0.0, 4.37, -2.318], [4.37, 0.0, -2.318], [4.37, 4.37, -2.318], [0.0, 2.185, -0.772], [0.0, 6.555, -0.772], [4.37, 2.185, -0.772], [4.37, 6.555, -0.772], [2.185, 6.555, 0.772], [2.185, 2.185, 0.772], [6.555, 6.555, 0.772], [6.555, 2.185, 0.772], [2.185, 0.0, 2.318], [2.185, 4.37, 2.318], [6.555, 0.0, 2.318], [6.555, 4.37, 2.318], [4.37, 4.37, 3.863], [4.37, 0.0, 3.863], [0.0, 4.37, 3.863], [0.0, 0.0, 3.863], [4.37, 6.555, 5.408], [4.37, 2.185, 5.408], [0.0, 6.555, 5.408], [0.0, 2.185, 5.408], [6.541, 2.172, 7.055], [6.565, 6.563, 7.054], [2.185, 2.164, 6.86], [2.183, 6.58, 6.86], [2.187, 4.371, 8.275], [2.182, 0.001, 8.364], [6.556, 4.368, 8.688], [6.554, 8.737, 8.729], [0.204, 4.229, 10.006], [4.168, 4.508, 10.007], [4.189, 0.064, 10.108], [0.177, 8.666, 10.11], [0.499, 6.378, 11.53], [3.866, 2.353, 11.53], [0.945, 2.097, 11.593], [3.42, 6.636, 11.596], [4.758, 3.308, 14.389], [8.36, 5.417, 14.397], [1.225, 1.78, 14.49], [5.692, 5.951, 14.515], [7.426, 2.774, 14.514], [3.156, 6.952, 14.498], [2.189, 4.364, 14.572], [0.555, 7.914, 14.677], [3.827, 0.811, 14.675], [5.718, 6.103, 17.244], [7.407, 2.627, 17.242], [4.796, 3.472, 17.211], [8.325, 5.258, 17.218], [6.562, 8.734, 17.246], [2.193, 4.366, 17.308], [1.293, 1.767, 17.275], [0.447, 7.887, 17.334], [3.087, 6.964, 17.282], [3.94, 0.842, 17.331], [1.305, 1.752, 20.008], [6.564, 8.738, 19.99], [3.081, 6.984, 20.018], [8.319, 5.253, 19.983], [4.812, 3.488, 19.974], [5.693, 6.109, 19.964], [2.19, 4.37, 19.989], [7.429, 2.63, 19.961], [3.933, 0.871, 20.006], [0.449, 7.866, 20.014], [7.437, 2.624, 22.657], [3.926, 0.874, 22.671], [0.439, 7.884, 22.696], [5.693, 6.115, 22.665], [2.212, 4.377, 22.657], [3.063, 6.996, 22.752], [8.319, 5.244, 22.734], [4.817, 3.492, 22.708], [1.313, 1.763, 22.727], [6.548, 0.007, 22.744]]}, "structure_relaxed_in_r2scan": {"lattice_angstrom": [[8.74, 0.0, 0.0], [0.0, 8.74, 0.0], [-1.306, 2.617, 44.367]], "species": ["Se", "Se", "Se", "Se", "Se", "Sc", "Sc", "Sc", "Sc", "Sc", "Se", "Se", "Se", "Se", "Se", "Sc", "Sc", "Sc", "Sb", "Sb", "Sb", "Sb", "Al", "Al", "Al", "Al", "Sb", "Sb", "Sb", "Sb", "Al", "Al", "Al", "Al", "Sb", "Sb", "Sb", "Sb", "Al", "Al", "Al", "Al", "Sb", "Sb", "Sb", "Sb", "Al", "Al", "Al", "Al", "Sb", "Sb", "Sb", "Sb", "Al", "Al", "Al", "Al", "Sb", "Sb", "Sb", "Sb", "Al", "Al", "Al", "Al", "Sb", "Sb", "Sb", "Sb", "Al", "Al", "Al", "Al", "Sb", "Sb", "Sb", "Sb", "Al", "Al", "Al", "Al", "Sb", "Sb", "Sb", "Sb", "Sc", "Sc", "Sc", "Se", "Se", "Sc", "Se", "Se", "Se", "Sc", "Sc", "Se", "Se", "Se", "Sc", "Se", "Sc", "Se", "Sc", "Sc", "Sc", "Sc", "Sc", "Sc", "Se", "Se", "Se", "Se", "Se", "Sc", "Sc", "Sc", "Sc", "Sc", "Se", "Se", "Se", "Se", "Se"], "cartesian_positions_angstrom": [[7.0, 3.504, -18.96], [1.737, 5.246, -18.944], [3.517, 1.754, -18.922], [5.222, 6.996, -18.917], [8.737, 8.744, -18.943], [6.152, 0.892, -18.857], [2.584, 7.854, -18.851], [4.372, 4.376, -18.751], [0.864, 2.637, -18.745], [7.87, 6.114, -18.747], [7.721, 6.242, -16.221], [1.019, 2.505, -16.226], [6.115, 0.76, -16.238], [2.626, 7.992, -16.233], [4.369, 4.375, -16.183], [3.582, 1.837, -16.074], [5.161, 6.912, -16.075], [-0.0, 8.742, -15.682], [4.261, 1.453, -13.145], [4.48, 7.293, -13.146], [8.676, 1.43, -13.033], [0.066, 7.318, -13.032], [6.458, 1.987, -11.625], [2.284, 6.759, -11.624], [6.602, 6.777, -11.57], [2.14, 1.97, -11.57], [6.548, 4.37, -10.278], [2.193, 4.376, -10.278], [6.529, 0.028, -9.825], [2.213, 8.718, -9.825], [8.74, 4.372, -8.661], [4.371, 4.372, -8.654], [8.741, 8.742, -8.377], [4.371, 8.742, -8.32], [4.369, 6.477, -6.945], [4.372, 2.267, -6.944], [-0.006, 6.49, -6.963], [0.006, 2.254, -6.962], [6.555, 2.185, -5.408], [6.555, 6.555, -5.408], [2.185, 2.185, -5.408], [2.185, 6.555, -5.408], [6.555, 4.37, -3.863], [6.555, 0.0, -3.863], [2.185, 4.37, -3.863], [2.185, 0.0, -3.863], [0.0, 0.0, -2.318], [0.0, 4.37, -2.318], [4.37, 0.0, -2.318], [4.37, 4.37, -2.318], [0.0, 2.185, -0.772], [0.0, 6.555, -0.772], [4.37, 2.185, -0.772], [4.37, 6.555, -0.772], [2.185, 6.555, 0.772], [2.185, 2.185, 0.772], [6.555, 6.555, 0.772], [6.555, 2.185, 0.772], [2.185, 0.0, 2.318], [2.185, 4.37, 2.318], [6.555, 0.0, 2.318], [6.555, 4.37, 2.318], [4.37, 4.37, 3.863], [4.37, 0.0, 3.863], [0.0, 4.37, 3.863], [0.0, 0.0, 3.863], [4.37, 6.555, 5.408], [4.37, 2.185, 5.408], [0.0, 6.555, 5.408], [0.0, 2.185, 5.408], [6.54, 2.171, 7.051], [6.57, 6.565, 7.051], [2.188, 2.162, 6.868], [2.182, 6.576, 6.867], [2.186, 4.369, 8.288], [2.184, -0.002, 8.371], [6.555, 4.368, 8.669], [6.555, 8.738, 8.722], [0.192, 4.229, 10.011], [4.178, 4.506, 10.012], [4.189, 0.068, 10.117], [0.18, 8.663, 10.117], [0.505, 6.373, 11.537], [3.864, 2.358, 11.535], [0.951, 2.101, 11.598], [3.417, 6.631, 11.6], [4.767, 3.324, 14.459], [8.352, 5.412, 14.464], [1.206, 1.764, 14.545], [5.688, 5.956, 14.486], [7.432, 2.774, 14.486], [3.176, 6.962, 14.554], [2.19, 4.364, 14.541], [0.561, 7.911, 14.646], [3.822, 0.821, 14.649], [5.721, 6.123, 17.196], [7.4, 2.613, 17.187], [4.8, 3.483, 17.231], [8.318, 5.245, 17.226], [6.565, 8.735, 17.252], [2.184, 4.366, 17.238], [1.307, 1.76, 17.293], [0.427, 7.883, 17.288], [3.076, 6.966, 17.295], [3.967, 0.834, 17.28], [1.279, 1.734, 20.039], [6.562, 8.73, 20.021], [3.095, 6.993, 20.036], [8.303, 5.275, 19.984], [4.82, 3.476, 20.004], [5.69, 6.106, 19.95], [2.187, 4.364, 19.983], [7.43, 2.631, 19.944], [3.929, 0.874, 19.991], [0.454, 7.86, 19.993], [7.435, 2.608, 22.652], [3.929, 0.87, 22.683], [0.423, 7.882, 22.68], [5.688, 6.121, 22.66], [2.213, 4.373, 22.687], [3.057, 6.993, 22.775], [8.317, 5.234, 22.748], [4.819, 3.494, 22.733], [1.318, 1.759, 22.752], [6.548, 0.002, 22.766]]}}], "notes_on_the_results": {"notes": ["in cell 1 the two interfaces together are rich in the semiconductor's anions, as the search could choose among a face's endings and add atoms; a real contact with fewer to draw on could have another barrier", "the search could add or remove atoms at the chemical potentials given, as if from a reservoir, and the interface energy includes what that gained; had the two crystals been their only source, with pure elements left over, the same cells would give 0.84 J/m², or less if those elements reacted in turn"]}, "run_times": ["structure search with the learned potential PET-MAD (125 atoms): 614 s on 16 vCPUs (AMD EPYC).", "r²SCAN relaxation in our DFT code (125 atoms): 105 s on 16 vCPUs (AMD EPYC).", "r²SCAN single point in our DFT code (125 atoms): 1,247 s on 16 vCPUs (AMD EPYC)."]}